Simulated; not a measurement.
{"formula": "VOF2", "space_group": "P1", "property": "effective masses", "method": {"name": "r²SCAN+U without spin–orbit coupling or phonons, as the bare bands' conductivity masses, averaged over each edge's carriers at 300 K", "program": "The DFT code and BoltzTraP2 26.3.1"}, "notes": ["A carrier's mass is the harmonic mean over directions.", "The distance to the next band is the least at one k-point, among the states within 0.1 eV of the edge.", "A density-of-states mass is that of one band with both spins which would hold as many carriers.", "The moments are held in their order, which a real crystal may have lost at 300 K. Another order, even of nearly the same energy, can halve or double a heavy mass.", "Values are capped at 50 mₑ. A heavier mass is only rough, and the interpolation's noise can make it far too light.", "These masses can depend strongly on the U, and with the same U two codes differed by a quarter in one of our tests. Real carriers in such a crystal may hop as small polarons, which are left out.", "Coordinates of k are in the reciprocal axes of the conventional cell.", "The remaining notes are on the crystal's structure and ground state.", "In our tests on five chlorides and bromides, the gap in r²SCAN with a U was up to 1.5 eV too narrow. We have tested no fluoride, whose gap may be several eV too narrow.", "r²SCAN+U can choose the wrong magnetic order, or give one to a crystal that really has none."], "caution": "Some of these results are doubtful; see the notes after them.", "values": {"electron_mass_mₑ": 13, "electron_masses_by_direction_mₑ": {"at 14° from [1−10]": 7.5, "at 13° from the normal to the ab plane": 12, "at 4° from [110]": "over 50"}, "electron_density_of_states_mass_mₑ": 6.9, "effective_density_of_conduction_states_at_300_K_per_cm3": 4.6e+20, "conduction_bottom_at": "near k = (0.41, 0.33, 0.37)", "distance_to_the_next_conduction_band_of_its_spin_eV": 0.03, "distance_to_the_conduction_bottom_of_the_other_spin_eV": 0.33, "hole_mass_mₑ": 6.1, "hole_masses_by_direction_mₑ": {"at 6° from a": 2.5, "at 6° from the normal to the ac plane": 11, "along c": "over 50"}, "hole_density_of_states_mass_mₑ": 7.3, "effective_density_of_valence_states_at_300_K_per_cm3": 4.9e+20, "valence_top_at": "zone-boundary point k = (0.5, 0.5, 0)", "distance_to_the_next_valence_band_of_its_spin_eV": 0.01, "distance_to_the_valence_top_of_the_other_spin_eV": 1.59}, "structure": {"cell": {"a": 5.116, "b": 5.136, "c": 13.096, "alpha": 90.02, "beta": 89.56, "gamma": 60.37}, "sites": [["V", "1a", 0, 0, 0], ["V", "1a", 0.0131, 0.9737, 0.5094], ["V", "1a", 0.3789, 0.2572, 0.3376], ["V", "1a", 0.4001, 0.3193, 0.8338], ["V", "1a", 0.6898, 0.6254, 0.1654], ["V", "1a", 0.7045, 0.6499, 0.6717], ["O", "1a", 0.283, 0.0785, 0.4193], ["O", "1a", 0.592, 0.9988, 0.2552], ["O", "1a", 0.602, 0.3979, 0.7552], ["O", "1a", 0.7159, 0.0682, 0.9249], ["O", "1a", 0.782, 0.3332, 0.0911], ["O", "1a", 0.8016, 0.9065, 0.5878], ["F", "1a", 0.0181, 0.411, 0.2618], ["F", "1a", 0.0208, 0.5832, 0.7629], ["F", "1a", 0.1122, 0.6591, 0.4164], ["F", "1a", 0.1281, 0.2372, 0.9233], ["F", "1a", 0.3033, 0.6461, 0.9278], ["F", "1a", 0.3565, 0.9147, 0.0889], ["F", "1a", 0.3838, 0.7185, 0.582], ["F", "1a", 0.4299, 0.5763, 0.2574], ["F", "1a", 0.43, 0.9828, 0.7556], ["F", "1a", 0.6921, 0.2496, 0.4184], ["F", "1a", 0.9575, 0.7372, 0.0941], ["F", "1a", 0.9737, 0.3196, 0.5882]], "relaxed_in": "r²SCAN+U (U = 1 eV on V)", "starting_structure": "a calculated one from the Materials Project"}, "ground_state": {"method": "r²SCAN+U", "program": "dft", "energy_above_hull_meV_per_atom": 26, "magnetic_order": "ferromagnetic", "kind_of_order_is_decided_in_this_method": false}, "notes_on_the_results": {"notes": ["The conduction band comes within 0.02 eV of its bottom at the zone-boundary point k = (0.5, 0.5, 0.5) too.", "Electrons, whose edge lies at a point near k = (0.41, 0.33, 0.37): 7.46 mₑ at 14° from [1−10], 11.7 at 13° from the normal to the ab plane and 50 at 4° from [110], with a harmonic mean of 12.5. Their band comes within 0.02 eV of that edge at the zone-boundary point k = (0.5, 0.5, 0.5), where the gap counts as direct. Their density-of-states mass, that of one band with both spins which would hold as many carriers as all their valleys do, is 6.91 mₑ. At the edge's own wavevector, the next band of its spin lies 0.18 eV higher. Among the states within 0.1 eV of the edge, that vertical distance falls to about 0.03 eV. The other spin's edge lies about 0.33 eV higher.", "The valence band comes within 0.02 eV of its top at the zone-boundary point k = (0.5, 0.5, 0.5) too.", "Holes, whose edge lies at the zone-boundary point k = (0.5, 0.5, 0): 2.51 mₑ at 6° from a, 10.8 at 6° from the normal to the ac plane and 630 along c, with a harmonic mean of 6.09. Their band comes within 0.02 eV of that edge at the zone-boundary point k = (0.5, 0.5, 0.5), where the gap counts as direct. Their density-of-states mass, that of one band with both spins which would hold as many carriers as all their valleys do, is 7.26 mₑ. At the edge's own wavevector, the next band of its spin lies 0.10 eV lower. Among the states within 0.1 eV of the edge, that vertical distance falls to about 0.01 eV. The other spin's edge lies about 1.59 eV lower.", "The gap of these bands, 1.31 eV, is well under HSE06's, 2.37, but HSE06 can overstate the gaps of such compounds, so either may be the nearer.", "The remaining notes are on the crystal's structure and ground state.", "The crystal lies 26 meV per atom above another structure of this formula, one from our own calculations in space group Cc.", "The magnetic order is undecided, since the lowest states are too close to rank with confidence."], "on_the_method": {"known_error": "We have no test on magnets or on bands as narrow as its electrons' and holes', whose masses depend strongly on the functional and the U, and whose real carriers often hop as small polarons."}}, "run_times": {"this_property": ["r²SCAN+U single point with band energies, 6 runs (24 atoms, 140 k-points, spin-polarised): from 67 s (bands at 52 k-points) to 3.0 min (bands at 297 k-points) on 16 vCPUs, summing to 12 min.", "BoltzTraP2, band interpolation and Boltzmann transport (24 atoms, 12 bands, 415 irreducible k-points): 10 s on 4 vCPUs (Intel Xeon).", "Together these used 3.3 vCPU-hours."]}}